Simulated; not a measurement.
{"formula": "BaCaMoF7", "space_group": "P2_1/c", "property": "effective masses", "method": {"name": "r²SCAN+U without spin–orbit coupling or phonons, as the bare bands' conductivity masses, averaged over each edge's carriers at 300 K", "program": "The DFT code and BoltzTraP2 26.3.1"}, "notes": ["A carrier's mass is the harmonic mean over directions.", "The distance to the next band is the least at one k-point, among the states within 0.1 eV of the edge.", "A density-of-states mass is that of one band with both spins which would hold as many carriers.", "The moments are held in their order, which a real crystal may have lost at 300 K. Another order, even of nearly the same energy, can halve or double a heavy mass.", "Values are capped at 50 mₑ. A heavier mass is only rough, and the interpolation's noise can make it far too light.", "These masses can depend strongly on the U, and with the same U two codes differed by a quarter in one of our tests. Real carriers in such a crystal may hop as small polarons, which are left out.", "Coordinates of k are in the reciprocal axes of the conventional cell.", "The remaining notes are on the crystal's structure and ground state.", "The gap in r²SCAN+U may be too narrow, but a U on Mo or W can also open a gap in a crystal that is really a metal.", "r²SCAN+U can choose the wrong magnetic order, or give one to a crystal that really has none."], "caution": "Some of these results are doubtful; see the notes after them.", "values": {"electron_mass_mₑ": 29, "electron_masses_by_direction_mₑ": {"at 10° from a": 19, "along b": 31, "at 10° from the normal to the ab plane": "over 50"}, "electron_density_of_states_mass_mₑ": 16, "effective_density_of_conduction_states_at_300_K_per_cm3": 1.6e+21, "conduction_bottom_at": "Γ", "distance_to_the_next_conduction_band_of_its_spin_eV": 0.0, "distance_to_the_conduction_bottom_of_the_other_spin_eV": 0.0, "hole_mass_mₑ": "over 50", "hole_masses_by_direction_mₑ": {"at 5° from the normal to the ab plane": 43, "along b": "over 50", "at 5° from a": "over 50"}, "hole_density_of_states_mass_mₑ": 21, "effective_density_of_valence_states_at_300_K_per_cm3": 2.5e+21, "valence_top_at": "zone-boundary point k = (0.5, 0.5, 0)", "distance_to_the_next_valence_band_of_its_spin_eV": 0.0, "distance_to_the_valence_top_of_the_other_spin_eV": 2.5}, "structure": {"cell": {"a": 5.709, "b": 10.952, "c": 9.654, "beta": 90.91}, "sites": [["Ba", "4e", 0.2264, 0.1512, 0.4772], ["Ca", "4e", 0.198, 0.5724, 0.3594], ["Mo", "4e", 0.3063, 0.6558, 0.704], ["F", "4e", 0.0053, 0.7432, 0.7758], ["F", "4e", 0.086, 0.5177, 0.1476], ["F", "4e", 0.1581, 0.508, 0.602], ["F", "4e", 0.2137, 0.7361, 0.519], ["F", "4e", 0.3869, 0.1067, 0.8908], ["F", "4e", 0.4139, 0.5577, 0.8746], ["F", "4e", 0.4891, 0.6928, 0.2749]], "relaxed_in": "r²SCAN+U (U = 2.7 eV on Mo)", "starting_structure": "a calculated one from the Alexandria database"}, "ground_state": {"method": "r²SCAN+U", "program": "dft", "energy_above_hull_meV_per_atom": 24, "magnetic_order": "ferromagnetic", "kind_of_order_is_decided_in_this_method": false}, "notes_on_the_results": {"notes": ["Electrons, whose edge lies at Γ: 19.0 mₑ at 10° from a, 30.9 along b and 58 at 10° from the normal to the ab plane, with a harmonic mean of 29.3. Their density-of-states mass, that of one band with both spins which would hold as many carriers as all their valleys do, is 16.0 mₑ. At the edge's own wavevector, the next band of its spin lies 0.18 eV higher. Among the states within 0.1 eV of the edge, that vertical distance falls to zero. The other spin's edge lies at about the same level.", "The valence band comes within 0.02 eV of its top at Γ too.", "Holes, whose edge lies at the zone-boundary point k = (0.5, 0.5, 0): 43.3 mₑ at 5° from the normal to the ab plane, 110 along b and 150 at 5° from a, with a harmonic mean of 76. Their band comes within 0.02 eV of that edge at Γ, where the gap counts as direct. Their density-of-states mass, that of one band with both spins which would hold as many carriers as all their valleys do, is 21.4 mₑ. Two bands of one spin meet at the edge, to within 5 meV. The other spin's edge lies about 2.50 eV lower.", "HSE06 puts the conduction bottom at zone-boundary point k = (0.5, 0, −0.5), so the electrons' masses may differ from these.", "The remaining notes are on the crystal's structure and ground state.", "The magnetic order is undecided, since the lowest states are too close to rank with confidence."], "on_the_method": {"known_error": "We have no test on magnets or on bands as narrow as its electrons' and holes', whose masses depend strongly on the functional and the U, and whose real carriers often hop as small polarons."}}, "run_times": {"this_property": ["r²SCAN+U single point with band energies, 9 runs (40 atoms, 72 k-points, spin-polarised): from 33 s (bands at 2 k-points) to 3.3 min (bands at 160 k-points) on 16 vCPUs (AMD EPYC), summing to 21 min.", "BoltzTraP2, band interpolation and Boltzmann transport (40 atoms, 33 bands, 443 irreducible k-points): 25 s on 4 vCPUs (AMD EPYC).", "Together these used 5.5 vCPU-hours."]}}